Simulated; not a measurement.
{"material": "amorphous Hf₀.₉Y₀.₁O₁.₉₅ on 4H-SiC", "family": "amorphous insulators on GaN and silicon carbide", "design": {"channel": "4H-SiC", "host": "Hf", "guest": "Y", "share": 0.1, "nitrogen": 0}, "what": "one periodic stack of amorphous Hf₀.₉Y₀.₁O₁.₉₅ and 4H-SiC(0001), with two interfaces", "formula": "Hf32Y4C120H24O82Si120", "method": "Quenched from the melt with the learned potential PET-MAD, and partly relaxed in r²SCAN with the channel's inner planes held. The barriers use this stack's line-up, HSE06 edges for the channel, and dielectric-dependent PBE0 edges for the vibrating glass. The channel is two mirrored halves, whose backs are capped with hydrogen and face each other across a gap.", "check_against_measurements": {"summary": "Barriers for holes were compared with 18 photoemission values from three groups, mostly of simple oxides on GaN. A change of insulator within one group's values was 0.63 eV off, against 1.03 eV for predicting no change, but among the metal oxides alone it was hardly better than predicting no change. Barriers for electrons failed the same check (1.6 eV off, no better than no change), and oxynitrides, the interface's own dipole and the other properties are unchecked.", "properties": {"barrier for holes": {"bar": "missed, with an error in a change of 0.63 eV, where 0.5 was allowed and predicting no change gives 1.03", "least_change_taken_as_resolved": "0.65 eV"}}, "failed": {"barrier for electrons": "an error in a change of 1.63 eV, against a bar of 0.50 and 1.60 for predicting no change"}}, "known_limit": "Against 12 measured cases on GaN and SiC, ten of this method's conduction edges were within about 0.8 eV, as often high as low. MgO's was about 3 eV too low, and that of an oxide of Al and Ti 1.5 eV too high. So a change in the barrier for electrons between insulators was no better than predicting none.", "caveats": ["By our own rule, a cell is partly crystallised if its cations' strongest Bragg peak is over half a perfect crystal's. Glassy ones have 0.15 to 0.4 of it, and some lie between.", "The hybrid's gaps of these glasses can miss those of real films by about 2 eV either way. Silica's is 9.9 eV against a measured 8.9 (Afanas'ev and Stesmans, 2000), and MgO's barriers on GaN are 2.3 eV for holes and 0.1 for electrons, against a measured 1.2 and 2.8 (Supardan and colleagues, 2019)."], "against_photoemission": "This very pair wasn't compared. In the check's HfO₂ on 4H-SiC, the insulator's conduction edge over the channel's valence edge is 0.23 eV above one group's measured value, and the barrier for holes is 0.57 eV above one group's measured value. This design may miss by another amount.", "quench_ps": 13.8, "partly_crystallised": false, "strongest_bragg_peak_of_the_cations": 0.489, "barriers_ev": {"electrons": 0.965, "holes": 2.069}, "r2scan_gap_at_one_k_point_ev": 2.786, "largest_force_left_ev_angstrom": 0.08, "structure_from_learned_potential": {"lattice_angstrom": [[9.228, 5.328, 0.0], [-9.228, 5.328, 0.0], [0.0, 0.0, 46.715]], "sites_fractional": [["Si", 0.0037, 0.5034, 0.5858], ["Si", 0.1653, 0.8358, 0.5882], ["Si", 0.001, 0.0029, 0.5878], ["Si", 0.1717, 0.339, 0.5874], ["Si", 0.3383, 0.6714, 0.587], ["Si", 0.3395, 0.169, 0.5884], ["Si", 0.5018, 0.501, 0.5873], ["Si", 0.6667, 0.8316, 0.5852], ["Si", 0.504, 0.0013, 0.5861], ["Si", 0.6669, 0.3318, 0.586], ["Si", 0.8349, 0.6692, 0.5864], ["Si", 0.8373, 0.1684, 0.587], ["C", 0.1697, 0.6704, 0.5739], ["C", 0.3346, 0.0013, 0.5744], ["C", 0.1715, 0.1703, 0.575], ["C", 0.3361, 0.5037, 0.5734], ["C", 0.5011, 0.8348, 0.5725], ["C", 0.5017, 0.334, 0.5734], ["C", 0.6676, 0.6653, 0.5728], ["C", 0.8349, 0.0018, 0.5735], ["C", 0.6708, 0.1676, 0.5729], ["C", 0.835, 0.5005, 0.5735], ["C", 0.0013, 0.837, 0.5733], ["C", 0.0036, 0.3356, 0.5735], ["Si", 0.1673, 0.6675, 0.533], ["Si", 0.333, 0.0003, 0.5333], ["Si", 0.1678, 0.1673, 0.5335], ["Si", 0.3337, 0.5006, 0.533], ["Si", 0.4997, 0.8333, 0.5325], ["Si", 0.4999, 0.3332, 0.5329], ["Si", 0.6666, 0.666, 0.5327], ["Si", 0.8337, 0.0004, 0.5329], ["Si", 0.6675, 0.1667, 0.5326], ["Si", 0.8335, 0.5, 0.5328], ["Si", 0.0003, 0.8343, 0.533], ["Si", 0.0006, 0.3336, 0.5328], ["C", 0.1667, 0.5, 0.5194], ["C", 0.3333, 0.8333, 0.5194], ["C", 0.1667, 1.0, 0.5194], ["C", 0.3333, 0.3333, 0.5194], ["C", 0.5, 0.6667, 0.5194], ["C", 0.5, 0.1667, 0.5194], ["C", 0.6667, 0.5, 0.5194], ["C", 0.8333, 0.8333, 0.5194], ["C", 0.6667, 1.0, 0.5194], ["C", 0.8333, 0.3333, 0.5194], ["C", 0.0, 0.6667, 0.5194], ["C", 0.0, 0.1667, 0.5194], ["Si", 0.1667, 0.5, 0.4788], ["Si", 0.3333, 0.8333, 0.4788], ["Si", 0.1667, 1.0, 0.4788], ["Si", 0.3333, 0.3333, 0.4788], ["Si", 0.5, 0.6667, 0.4788], ["Si", 0.5, 0.1667, 0.4788], ["Si", 0.6667, 0.5, 0.4788], ["Si", 0.8333, 0.8333, 0.4788], ["Si", 0.6667, 1.0, 0.4788], ["Si", 0.8333, 0.3333, 0.4788], ["Si", 0.0, 0.6667, 0.4788], ["Si", 0.0, 0.1667, 0.4788], ["C", 0.1667, 0.6667, 0.4653], ["C", 0.3333, 0.0, 0.4653], ["C", 0.1667, 0.1667, 0.4653], ["C", 0.3333, 0.5, 0.4653], ["C", 0.5, 0.8333, 0.4653], ["C", 0.5, 0.3333, 0.4653], ["C", 0.6667, 0.6667, 0.4653], ["C", 0.8333, 0.0, 0.4653], ["C", 0.6667, 0.1667, 0.4653], ["C", 0.8333, 0.5, 0.4653], ["C", 0.0, 0.8333, 0.4653], ["C", 0.0, 0.3333, 0.4653], ["Si", 0.1667, 0.6667, 0.4249], ["Si", 0.3333, 0.0, 0.4249], ["Si", 0.1667, 0.1667, 0.4249], ["Si", 0.3333, 0.5, 0.4249], ["Si", 0.5, 0.8333, 0.4249], ["Si", 0.5, 0.3333, 0.4249], ["Si", 0.6667, 0.6667, 0.4249], ["Si", 0.8333, 0.0, 0.4249], ["Si", 0.6667, 0.1667, 0.4249], ["Si", 0.8333, 0.5, 0.4249], ["Si", 0.0, 0.8333, 0.4249], ["Si", 0.0, 0.3333, 0.4249], ["C", 1.0, 0.5, 0.4116], ["C", 0.1667, 0.8333, 0.4116], ["C", 0.0, 0.0, 0.4116], ["C", 0.1667, 0.3333, 0.4116], ["C", 0.3333, 0.6667, 0.4116], ["C", 0.3333, 0.1667, 0.4116], ["C", 0.5, 0.5, 0.4116], ["C", 0.6667, 0.8333, 0.4116], ["C", 0.5, 1.0, 0.4116], ["C", 0.6667, 0.3333, 0.4116], ["C", 0.8333, 0.6667, 0.4116], ["C", 0.8333, 0.1667, 0.4116], ["Si", 1.0, 0.5, 0.371], ["Si", 0.1667, 0.8333, 0.371], ["Si", 0.0, 0.0, 0.371], ["Si", 0.1667, 0.3333, 0.371], ["Si", 0.3333, 0.6667, 0.371], ["Si", 0.3333, 0.1667, 0.371], ["Si", 0.5, 0.5, 0.371], ["Si", 0.6667, 0.8333, 0.371], ["Si", 0.5, 1.0, 0.371], ["Si", 0.6667, 0.3333, 0.371], ["Si", 0.8333, 0.6667, 0.371], ["Si", 0.8333, 0.1667, 0.371], ["C", 0.1667, 0.6667, 0.3575], ["C", 0.3333, 0.0, 0.3575], ["C", 0.1667, 0.1667, 0.3575], ["C", 0.3333, 0.5, 0.3575], ["C", 0.5, 0.8333, 0.3575], ["C", 0.5, 0.3333, 0.3575], ["C", 0.6667, 0.6667, 0.3575], ["C", 0.8333, 0.0, 0.3575], ["C", 0.6667, 0.1667, 0.3575], ["C", 0.8333, 0.5, 0.3575], ["C", 0.0, 0.8333, 0.3575], ["C", 0.0, 0.3333, 0.3575], ["H", 0.1667, 0.6667, 0.3346], ["H", 0.3333, 0.0, 0.3346], ["H", 0.1667, 0.1667, 0.3346], ["H", 0.3333, 0.5, 0.3346], ["H", 0.5, 0.8333, 0.3346], ["H", 0.5, 0.3333, 0.3346], ["H", 0.6667, 0.6667, 0.3346], ["H", 0.8333, 0.0, 0.3346], ["H", 0.6667, 0.1667, 0.3346], ["H", 0.8333, 0.5, 0.3346], ["H", 0.0, 0.8333, 0.3346], ["H", 0.0, 0.3333, 0.3346], ["Si", 0.9976, 0.5041, 0.9994], ["Si", 0.1678, 0.8381, 0.9996], ["Si", 0.996, 0.0025, 0.0004], ["Si", 0.1659, 0.3417, 0.9989], ["Si", 0.3309, 0.6733, 0.001], ["Si", 0.3304, 0.1676, 0.0004], ["Si", 0.4937, 0.506, 0.9988], ["Si", 0.6642, 0.8357, 0.0011], ["Si", 0.5019, 0.0057, 0.0004], ["Si", 0.6673, 0.3365, 0.9987], ["Si", 0.8308, 0.67, 0.9984], ["Si", 0.8332, 0.1707, 0.001], ["C", 0.1639, 0.6708, 0.0133], ["C", 0.3336, 0.0029, 0.0136], ["C", 0.1643, 0.1709, 0.0125], ["C", 0.3311, 0.5059, 0.0138], ["C", 0.4988, 0.838, 0.0137], ["C", 0.4989, 0.3376, 0.0116], ["C", 0.6645, 0.6678, 0.0129], ["C", 0.8319, 0.0026, 0.014], ["C", 0.666, 0.1714, 0.0135], ["C", 0.8305, 0.5033, 0.0127], ["C", 0.999, 0.8358, 0.0125], ["C", 0.9995, 0.3381, 0.0133], ["Si", 0.1659, 0.6672, 0.0539], ["Si", 0.3334, 0.0003, 0.054], ["Si", 0.1661, 0.1676, 0.0536], ["Si", 0.333, 0.501, 0.0539], ["Si", 0.4997, 0.8341, 0.0541], ["Si", 0.5003, 0.3344, 0.0532], ["Si", 0.6663, 0.6663, 0.0536], ["Si", 0.8334, 0.0004, 0.0542], ["Si", 0.6664, 0.1678, 0.054], ["Si", 0.8325, 0.5005, 0.0534], ["Si", 0.9997, 0.8333, 0.0536], ["Si", 0.0003, 0.3345, 0.0537], ["C", 0.1667, 0.5, 0.0673], ["C", 0.3333, 0.8333, 0.0673], ["C", 0.1667, 1.0, 0.0673], ["C", 0.3333, 0.3333, 0.0673], ["C", 0.5, 0.6667, 0.0673], ["C", 0.5, 0.1667, 0.0673], ["C", 0.6667, 0.5, 0.0673], ["C", 0.8333, 0.8333, 0.0673], ["C", 0.6667, 1.0, 0.0673], ["C", 0.8333, 0.3333, 0.0673], ["C", 0.0, 0.6667, 0.0673], ["C", 0.0, 0.1667, 0.0673], ["Si", 0.1667, 0.5, 0.1078], ["Si", 0.3333, 0.8333, 0.1078], ["Si", 0.1667, 1.0, 0.1078], ["Si", 0.3333, 0.3333, 0.1078], ["Si", 0.5, 0.6667, 0.1078], ["Si", 0.5, 0.1667, 0.1078], ["Si", 0.6667, 0.5, 0.1078], ["Si", 0.8333, 0.8333, 0.1078], ["Si", 0.6667, 1.0, 0.1078], ["Si", 0.8333, 0.3333, 0.1078], ["Si", 0.0, 0.6667, 0.1078], ["Si", 0.0, 0.1667, 0.1078], ["C", 0.1667, 0.6667, 0.1213], ["C", 0.3333, 0.0, 0.1213], ["C", 0.1667, 0.1667, 0.1213], ["C", 0.3333, 0.5, 0.1213], ["C", 0.5, 0.8333, 0.1213], ["C", 0.5, 0.3333, 0.1213], ["C", 0.6667, 0.6667, 0.1213], ["C", 0.8333, 0.0, 0.1213], ["C", 0.6667, 0.1667, 0.1213], ["C", 0.8333, 0.5, 0.1213], ["C", 0.0, 0.8333, 0.1213], ["C", 0.0, 0.3333, 0.1213], ["Si", 0.1667, 0.6667, 0.1617], ["Si", 0.3333, 0.0, 0.1617], ["Si", 0.1667, 0.1667, 0.1617], ["Si", 0.3333, 0.5, 0.1617], ["Si", 0.5, 0.8333, 0.1617], ["Si", 0.5, 0.3333, 0.1617], ["Si", 0.6667, 0.6667, 0.1617], ["Si", 0.8333, 0.0, 0.1617], ["Si", 0.6667, 0.1667, 0.1617], ["Si", 0.8333, 0.5, 0.1617], ["Si", 0.0, 0.8333, 0.1617], ["Si", 0.0, 0.3333, 0.1617], ["C", 1.0, 0.5, 0.1751], ["C", 0.1667, 0.8333, 0.1751], ["C", 0.0, 0.0, 0.1751], ["C", 0.1667, 0.3333, 0.1751], ["C", 0.3333, 0.6667, 0.1751], ["C", 0.3333, 0.1667, 0.1751], ["C", 0.5, 0.5, 0.1751], ["C", 0.6667, 0.8333, 0.1751], ["C", 0.5, 1.0, 0.1751], ["C", 0.6667, 0.3333, 0.1751], ["C", 0.8333, 0.6667, 0.1751], ["C", 0.8333, 0.1667, 0.1751], ["Si", 1.0, 0.5, 0.2156], ["Si", 0.1667, 0.8333, 0.2156], ["Si", 0.0, 0.0, 0.2156], ["Si", 0.1667, 0.3333, 0.2156], ["Si", 0.3333, 0.6667, 0.2156], ["Si", 0.3333, 0.1667, 0.2156], ["Si", 0.5, 0.5, 0.2156], ["Si", 0.6667, 0.8333, 0.2156], ["Si", 0.5, 1.0, 0.2156], ["Si", 0.6667, 0.3333, 0.2156], ["Si", 0.8333, 0.6667, 0.2156], ["Si", 0.8333, 0.1667, 0.2156], ["C", 0.1667, 0.6667, 0.2291], ["C", 0.3333, 0.0, 0.2291], ["C", 0.1667, 0.1667, 0.2291], ["C", 0.3333, 0.5, 0.2291], ["C", 0.5, 0.8333, 0.2291], ["C", 0.5, 0.3333, 0.2291], ["C", 0.6667, 0.6667, 0.2291], ["C", 0.8333, 0.0, 0.2291], ["C", 0.6667, 0.1667, 0.2291], ["C", 0.8333, 0.5, 0.2291], ["C", 0.0, 0.8333, 0.2291], ["C", 0.0, 0.3333, 0.2291], ["H", 0.1667, 0.6667, 0.252], ["H", 0.3333, 0.0, 0.252], ["H", 0.1667, 0.1667, 0.252], ["H", 0.3333, 0.5, 0.252], ["H", 0.5, 0.8333, 0.252], ["H", 0.5, 0.3333, 0.252], ["H", 0.6667, 0.6667, 0.252], ["H", 0.8333, 0.0, 0.252], ["H", 0.6667, 0.1667, 0.252], ["H", 0.8333, 0.5, 0.252], ["H", 0.0, 0.8333, 0.252], ["H", 0.0, 0.3333, 0.252], ["Hf", 0.1522, 0.0071, 0.9379], ["Hf", 0.9926, 0.2995, 0.716], ["O", 0.6655, 0.8339, 0.9666], ["Hf", 0.1851, 0.529, 0.6496], ["O", 0.9751, 0.6089, 0.8487], ["O", 0.5012, 0.214, 0.9009], ["O", 0.275, 0.8844, 0.7784], ["O", 0.2302, 0.1847, 0.914], ["O", 0.9418, 0.838, 0.6771], ["O", 0.0028, 0.3379, 0.6696], ["O", 0.8777, 0.39, 0.7212], ["O", 0.3391, 0.5151, 0.6724], ["O", 0.4403, 0.1484, 0.8339], ["O", 0.9411, 0.0964, 0.7025], ["O", 0.8788, 0.8727, 0.7454], ["O", 0.543, 0.6626, 0.751], ["Hf", 0.7017, 0.1465, 0.9341], ["O", 0.5967, 0.7235, 0.6914], ["O", 0.7986, 0.0512, 0.811], ["O", 0.4885, 0.8406, 0.7962], ["Hf", 0.8609, 0.0203, 0.7728], ["O", 0.9333, 0.8322, 0.8471], ["O", 0.5298, 0.9923, 0.9112], ["Y", 0.9768, 0.4308, 0.8778], ["Hf", 0.3025, 0.5238, 0.9365], ["O", 0.739, 0.7762, 0.8003], ["O", 0.6828, 0.5033, 0.791], ["O", 0.2471, 0.9311, 0.9102], ["O", 0.1753, 0.2026, 0.6694], ["O", 0.7717, 0.0126, 0.9176], ["Hf", 0.724, 0.6565, 0.7619], ["O", 0.4884, 0.4876, 0.6218], ["Hf", 0.6309, 0.8492, 0.8257], ["O", 0.36, 0.178, 0.6245], ["O", 0.7642, 0.9628, 0.6664], ["Hf", 0.4789, 0.1063, 0.6537], ["O", 0.1482, 0.0994, 0.8632], ["O", 0.0068, 0.6231, 0.9051], ["O", 0.113, 0.8058, 0.7247], ["O", 0.1501, 0.6736, 0.6709], ["O", 0.1941, 0.433, 0.7293], ["Hf", 0.9854, 0.718, 0.6513], ["O", 0.4911, 0.313, 0.679], ["O", 0.3219, 0.1552, 0.9652], ["O", 0.4157, 0.9964, 0.73], ["O", 0.3272, 0.6865, 0.9655], ["Y", 0.3668, 0.9253, 0.8211], ["O", 0.6585, 0.7335, 0.9066], ["Hf", 0.855, 0.5217, 0.9353], ["O", 0.8472, 0.514, 0.6682], ["Y", 0.482, 0.3326, 0.9354], ["O", 0.2335, 0.8961, 0.8576], ["O", 0.9976, 0.016, 0.6225], ["O", 0.5157, 0.9161, 0.8521], ["O", 0.4721, 0.506, 0.9638], ["Hf", 0.4736, 0.8759, 0.7541], ["O", 0.8416, 0.6699, 0.621], ["O", 0.8535, 0.1846, 0.6228], ["Hf", 0.208, 0.302, 0.8822], ["Hf", 0.578, 0.549, 0.8806], ["Hf", 0.4172, 0.5688, 0.7169], ["O", 0.9904, 0.5133, 0.9648], ["O", 0.9884, 0.9914, 0.9645], ["Y", 0.491, 0.3618, 0.8172], ["O", 0.1856, 0.8558, 0.9639], ["O", 0.1757, 0.3644, 0.9644], ["O", 0.3406, 0.6727, 0.6228], ["O", 0.6869, 0.5062, 0.9126], ["O", 0.672, 0.2165, 0.6746], ["O", 0.4026, 0.4588, 0.9088], ["O", 0.5113, 0.0044, 0.6208], ["O", 0.6722, 0.3346, 0.9623], ["O", 0.6755, 0.5176, 0.847], ["O", 0.6641, 0.3144, 0.6211], ["Hf", 0.9666, 0.0527, 0.8389], ["O", 0.9767, 0.8748, 0.9123], ["Hf", 0.0474, 0.7913, 0.8776], ["O", 0.2191, 0.1035, 0.7471], ["O", 0.5819, 0.2813, 0.7333], ["Hf", 0.3483, 0.1134, 0.8731], ["Hf", 0.1061, 0.8853, 0.7613], ["O", 0.3925, 0.3533, 0.8608], ["Hf", 0.8159, 0.8708, 0.7018], ["O", 0.5085, 0.0103, 0.9646], ["Hf", 0.3905, 0.177, 0.7176], ["Hf", 0.7218, 0.4171, 0.7058], ["Hf", 0.2178, 0.2856, 0.7587], ["Hf", 0.3574, 0.8594, 0.9355], ["O", 0.7434, 0.6002, 0.7216], ["O", 0.458, 0.9102, 0.6712], ["O", 0.9449, 0.7185, 0.7828], ["Hf", 0.5639, 0.8158, 0.6555], ["O", 0.7754, 0.9519, 0.8608], ["O", 0.5421, 0.6872, 0.8566], ["O", 0.0081, 0.5038, 0.6221], ["O", 0.1483, 0.4325, 0.9043], ["O", 0.3601, 0.7272, 0.7231], ["O", 0.6519, 0.8158, 0.6193], ["Hf", 0.8463, 0.6525, 0.8218], ["Hf", 0.3599, 0.3422, 0.6517], ["O", 0.3207, 0.361, 0.7932], ["O", 0.8231, 0.3317, 0.913], ["Hf", 0.5931, 0.8692, 0.8878], ["O", 0.0329, 0.2644, 0.8568], ["O", 0.3852, 0.7185, 0.9123], ["Hf", 0.2785, 0.8391, 0.7], ["O", 0.1496, 0.83, 0.6229], ["O", 0.1766, 0.3525, 0.6232], ["O", 0.8309, 0.6734, 0.9626], ["O", 0.3127, 0.0322, 0.6824], ["O", 0.996, 0.2162, 0.7567], ["Hf", 0.9767, 0.1265, 0.6547], ["O", 0.3849, 0.3681, 0.729], ["Hf", 0.8008, 0.8556, 0.9357], ["O", 0.6829, 0.9787, 0.7488], ["O", 0.8267, 0.1681, 0.9665], ["O", 0.0351, 0.0416, 0.7975], ["Hf", 0.8251, 0.3391, 0.6469]]}, "structure_after_r2scan": {"lattice_angstrom": [[9.228, 5.328, 0.0], [-9.228, 5.328, 0.0], [0.0, 0.0, 46.715]], "sites_fractional": [["Si", 0.0031, 0.5003, 0.5858], ["Si", 0.1642, 0.8322, 0.5885], ["Si", 0.0001, 0.9996, 0.5875], ["Si", 0.1708, 0.3358, 0.5871], ["Si", 0.3378, 0.6684, 0.5869], ["Si", 0.3392, 0.1654, 0.5882], ["Si", 0.501, 0.498, 0.5872], ["Si", 0.6667, 0.8295, 0.5853], ["Si", 0.5034, 0.9988, 0.5861], ["Si", 0.6673, 0.3303, 0.5857], ["Si", 0.8344, 0.6663, 0.5866], ["Si", 0.8368, 0.1656, 0.5866], ["C", 0.1693, 0.6678, 0.574], ["C", 0.3338, 0.9979, 0.5745], ["C", 0.171, 0.1674, 0.575], ["C", 0.3357, 0.5011, 0.5734], ["C", 0.5011, 0.8326, 0.5727], ["C", 0.5014, 0.3316, 0.5734], ["C", 0.6674, 0.6632, 0.573], ["C", 0.8344, 0.9992, 0.5733], ["C", 0.67, 0.1653, 0.5729], ["C", 0.8353, 0.4989, 0.5734], ["C", 0.0007, 0.8341, 0.5735], ["C", 0.003, 0.3332, 0.5734], ["Si", 0.1672, 0.6671, 0.5331], ["Si", 0.3328, 0.9995, 0.5334], ["Si", 0.1679, 0.1669, 0.5335], ["Si", 0.3337, 0.5003, 0.533], ["Si", 0.4997, 0.8329, 0.5326], ["Si", 0.4999, 0.3328, 0.5329], ["Si", 0.6666, 0.6656, 0.5328], ["Si", 0.8334, 0.9999, 0.5329], ["Si", 0.6674, 0.1661, 0.5326], ["Si", 0.8336, 0.4998, 0.5328], ["Si", 0.0001, 0.8337, 0.5331], ["Si", 0.0006, 0.3332, 0.5328], ["C", 0.1667, 0.5, 0.5194], ["C", 0.3333, 0.8333, 0.5194], ["C", 0.1667, 1.0, 0.5194], ["C", 0.3333, 0.3333, 0.5194], ["C", 0.5, 0.6667, 0.5194], ["C", 0.5, 0.1667, 0.5194], ["C", 0.6667, 0.5, 0.5194], ["C", 0.8333, 0.8333, 0.5194], ["C", 0.6667, 1.0, 0.5194], ["C", 0.8333, 0.3333, 0.5194], ["C", 0.0, 0.6667, 0.5194], ["C", 0.0, 0.1667, 0.5194], ["Si", 0.1667, 0.5, 0.4788], ["Si", 0.3333, 0.8333, 0.4788], ["Si", 0.1667, 1.0, 0.4788], ["Si", 0.3333, 0.3333, 0.4788], ["Si", 0.5, 0.6667, 0.4788], ["Si", 0.5, 0.1667, 0.4788], ["Si", 0.6667, 0.5, 0.4788], ["Si", 0.8333, 0.8333, 0.4788], ["Si", 0.6667, 1.0, 0.4788], ["Si", 0.8333, 0.3333, 0.4788], ["Si", 0.0, 0.6667, 0.4788], ["Si", 0.0, 0.1667, 0.4788], ["C", 0.1667, 0.6667, 0.4653], ["C", 0.3333, 0.0, 0.4653], ["C", 0.1667, 0.1667, 0.4653], ["C", 0.3333, 0.5, 0.4653], ["C", 0.5, 0.8333, 0.4653], ["C", 0.5, 0.3333, 0.4653], ["C", 0.6667, 0.6667, 0.4653], ["C", 0.8333, 0.0, 0.4653], ["C", 0.6667, 0.1667, 0.4653], ["C", 0.8333, 0.5, 0.4653], ["C", 0.0, 0.8333, 0.4653], ["C", 0.0, 0.3333, 0.4653], ["Si", 0.1667, 0.6667, 0.4249], ["Si", 0.3333, 0.0, 0.4249], ["Si", 0.1667, 0.1667, 0.4249], ["Si", 0.3333, 0.5, 0.4249], ["Si", 0.5, 0.8333, 0.4249], ["Si", 0.5, 0.3333, 0.4249], ["Si", 0.6667, 0.6667, 0.4249], ["Si", 0.8333, 0.0, 0.4249], ["Si", 0.6667, 0.1667, 0.4249], ["Si", 0.8333, 0.5, 0.4249], ["Si", 0.0, 0.8333, 0.4249], ["Si", 0.0, 0.3333, 0.4249], ["C", 1.0, 0.5, 0.4116], ["C", 0.1667, 0.8333, 0.4116], ["C", 0.0, 0.0, 0.4116], ["C", 0.1667, 0.3333, 0.4116], ["C", 0.3333, 0.6667, 0.4116], ["C", 0.3333, 0.1667, 0.4116], ["C", 0.5, 0.5, 0.4116], ["C", 0.6667, 0.8333, 0.4116], ["C", 0.5, 1.0, 0.4116], ["C", 0.6667, 0.3333, 0.4116], ["C", 0.8333, 0.6667, 0.4116], ["C", 0.8333, 0.1667, 0.4116], ["Si", 1.0, 0.5, 0.371], ["Si", 0.1667, 0.8333, 0.371], ["Si", 0.0, 0.0, 0.371], ["Si", 0.1667, 0.3333, 0.371], ["Si", 0.3333, 0.6667, 0.371], ["Si", 0.3333, 0.1667, 0.371], ["Si", 0.5, 0.5, 0.371], ["Si", 0.6667, 0.8333, 0.371], ["Si", 0.5, 1.0, 0.371], ["Si", 0.6667, 0.3333, 0.371], ["Si", 0.8333, 0.6667, 0.371], ["Si", 0.8333, 0.1667, 0.371], ["C", 0.1667, 0.6667, 0.3575], ["C", 0.3333, 0.0, 0.3575], ["C", 0.1667, 0.1667, 0.3575], ["C", 0.3333, 0.5, 0.3575], ["C", 0.5, 0.8333, 0.3575], ["C", 0.5, 0.3333, 0.3575], ["C", 0.6667, 0.6667, 0.3575], ["C", 0.8333, 0.0, 0.3575], ["C", 0.6667, 0.1667, 0.3575], ["C", 0.8333, 0.5, 0.3575], ["C", 0.0, 0.8333, 0.3575], ["C", 0.0, 0.3333, 0.3575], ["H", 0.1667, 0.6667, 0.3346], ["H", 0.3333, 0.0, 0.3346], ["H", 0.1667, 0.1667, 0.3346], ["H", 0.3333, 0.5, 0.3346], ["H", 0.5, 0.8333, 0.3346], ["H", 0.5, 0.3333, 0.3346], ["H", 0.6667, 0.6667, 0.3346], ["H", 0.8333, 0.0, 0.3346], ["H", 0.6667, 0.1667, 0.3346], ["H", 0.8333, 0.5, 0.3346], ["H", 0.0, 0.8333, 0.3346], ["H", 0.0, 0.3333, 0.3346], ["Si", 0.9972, 0.5003, 0.9994], ["Si", 0.1675, 0.8341, 1.0], ["Si", 0.9953, 0.9989, 0.0002], ["Si", 0.1645, 0.3367, 0.9991], ["Si", 0.3303, 0.6687, 0.0012], ["Si", 0.3286, 0.1634, 0.0005], ["Si", 0.4931, 0.5019, 0.9988], ["Si", 0.6638, 0.8323, 0.0008], ["Si", 0.5009, 0.0019, 0.0003], ["Si", 0.6667, 0.3329, 0.9989], ["Si", 0.8302, 0.6661, 0.9984], ["Si", 0.8319, 0.1667, 0.0005], ["C", 0.1637, 0.6671, 0.0134], ["C", 0.3331, 0.9998, 0.0137], ["C", 0.1632, 0.1672, 0.0126], ["C", 0.3304, 0.5019, 0.0138], ["C", 0.4984, 0.8346, 0.0136], ["C", 0.4979, 0.3338, 0.0116], ["C", 0.664, 0.6648, 0.0128], ["C", 0.8314, 0.9996, 0.0138], ["C", 0.6653, 0.1679, 0.0135], ["C", 0.8303, 0.5003, 0.0127], ["C", 0.9986, 0.8326, 0.0124], ["C", 0.9983, 0.3343, 0.0131], ["Si", 0.1658, 0.6666, 0.0539], ["Si", 0.3334, 0.9998, 0.054], ["Si", 0.1657, 0.1668, 0.0536], ["Si", 0.3328, 0.5003, 0.0539], ["Si", 0.4997, 0.8336, 0.054], ["Si", 0.5001, 0.3337, 0.0532], ["Si", 0.6661, 0.6657, 0.0535], ["Si", 0.8333, 1.0, 0.054], ["Si", 0.6663, 0.1671, 0.0539], ["Si", 0.8324, 0.5, 0.0534], ["Si", 0.9995, 0.8327, 0.0535], ["Si", 0.9999, 0.3337, 0.0536], ["C", 0.1667, 0.5, 0.0673], ["C", 0.3333, 0.8333, 0.0673], ["C", 0.1667, 1.0, 0.0673], ["C", 0.3333, 0.3333, 0.0673], ["C", 0.5, 0.6667, 0.0673], ["C", 0.5, 0.1667, 0.0673], ["C", 0.6667, 0.5, 0.0673], ["C", 0.8333, 0.8333, 0.0673], ["C", 0.6667, 1.0, 0.0673], ["C", 0.8333, 0.3333, 0.0673], ["C", 0.0, 0.6667, 0.0673], ["C", 0.0, 0.1667, 0.0673], ["Si", 0.1667, 0.5, 0.1078], ["Si", 0.3333, 0.8333, 0.1078], ["Si", 0.1667, 1.0, 0.1078], ["Si", 0.3333, 0.3333, 0.1078], ["Si", 0.5, 0.6667, 0.1078], ["Si", 0.5, 0.1667, 0.1078], ["Si", 0.6667, 0.5, 0.1078], ["Si", 0.8333, 0.8333, 0.1078], ["Si", 0.6667, 1.0, 0.1078], ["Si", 0.8333, 0.3333, 0.1078], ["Si", 0.0, 0.6667, 0.1078], ["Si", 0.0, 0.1667, 0.1078], ["C", 0.1667, 0.6667, 0.1213], ["C", 0.3333, 0.0, 0.1213], ["C", 0.1667, 0.1667, 0.1213], ["C", 0.3333, 0.5, 0.1213], ["C", 0.5, 0.8333, 0.1213], ["C", 0.5, 0.3333, 0.1213], ["C", 0.6667, 0.6667, 0.1213], ["C", 0.8333, 0.0, 0.1213], ["C", 0.6667, 0.1667, 0.1213], ["C", 0.8333, 0.5, 0.1213], ["C", 0.0, 0.8333, 0.1213], ["C", 0.0, 0.3333, 0.1213], ["Si", 0.1667, 0.6667, 0.1617], ["Si", 0.3333, 0.0, 0.1617], ["Si", 0.1667, 0.1667, 0.1617], ["Si", 0.3333, 0.5, 0.1617], ["Si", 0.5, 0.8333, 0.1617], ["Si", 0.5, 0.3333, 0.1617], ["Si", 0.6667, 0.6667, 0.1617], ["Si", 0.8333, 0.0, 0.1617], ["Si", 0.6667, 0.1667, 0.1617], ["Si", 0.8333, 0.5, 0.1617], ["Si", 0.0, 0.8333, 0.1617], ["Si", 0.0, 0.3333, 0.1617], ["C", 1.0, 0.5, 0.1751], ["C", 0.1667, 0.8333, 0.1751], ["C", 0.0, 0.0, 0.1751], ["C", 0.1667, 0.3333, 0.1751], ["C", 0.3333, 0.6667, 0.1751], ["C", 0.3333, 0.1667, 0.1751], ["C", 0.5, 0.5, 0.1751], ["C", 0.6667, 0.8333, 0.1751], ["C", 0.5, 1.0, 0.1751], ["C", 0.6667, 0.3333, 0.1751], ["C", 0.8333, 0.6667, 0.1751], ["C", 0.8333, 0.1667, 0.1751], ["Si", 1.0, 0.5, 0.2156], ["Si", 0.1667, 0.8333, 0.2156], ["Si", 0.0, 0.0, 0.2156], ["Si", 0.1667, 0.3333, 0.2156], ["Si", 0.3333, 0.6667, 0.2156], ["Si", 0.3333, 0.1667, 0.2156], ["Si", 0.5, 0.5, 0.2156], ["Si", 0.6667, 0.8333, 0.2156], ["Si", 0.5, 1.0, 0.2156], ["Si", 0.6667, 0.3333, 0.2156], ["Si", 0.8333, 0.6667, 0.2156], ["Si", 0.8333, 0.1667, 0.2156], ["C", 0.1667, 0.6667, 0.2291], ["C", 0.3333, 0.0, 0.2291], ["C", 0.1667, 0.1667, 0.2291], ["C", 0.3333, 0.5, 0.2291], ["C", 0.5, 0.8333, 0.2291], ["C", 0.5, 0.3333, 0.2291], ["C", 0.6667, 0.6667, 0.2291], ["C", 0.8333, 0.0, 0.2291], ["C", 0.6667, 0.1667, 0.2291], ["C", 0.8333, 0.5, 0.2291], ["C", 0.0, 0.8333, 0.2291], ["C", 0.0, 0.3333, 0.2291], ["H", 0.1667, 0.6667, 0.252], ["H", 0.3333, 0.0, 0.252], ["H", 0.1667, 0.1667, 0.252], ["H", 0.3333, 0.5, 0.252], ["H", 0.5, 0.8333, 0.252], ["H", 0.5, 0.3333, 0.252], ["H", 0.6667, 0.6667, 0.252], ["H", 0.8333, 0.0, 0.252], ["H", 0.6667, 0.1667, 0.252], ["H", 0.8333, 0.5, 0.252], ["H", 0.0, 0.8333, 0.252], ["H", 0.0, 0.3333, 0.252], ["Hf", 0.1504, 0.9935, 0.9386], ["Hf", 0.9968, 0.2923, 0.7156], ["O", 0.6655, 0.8299, 0.9662], ["Hf", 0.1846, 0.5222, 0.6493], ["O", 0.9714, 0.5936, 0.8491], ["O", 0.5038, 0.1969, 0.903], ["O", 0.2344, 0.8633, 0.7852], ["O", 0.2376, 0.1667, 0.9127], ["O", 0.9338, 0.8274, 0.678], ["O", 0.0032, 0.3316, 0.6696], ["O", 0.8795, 0.3794, 0.7215], ["O", 0.341, 0.5073, 0.672], ["O", 0.441, 0.1385, 0.8363], ["O", 0.948, 0.0922, 0.7019], ["O", 0.8771, 0.8552, 0.7456], ["O", 0.542, 0.6624, 0.7505], ["Hf", 0.6963, 0.1335, 0.9337], ["O", 0.5995, 0.7152, 0.6909], ["O", 0.7995, 0.0368, 0.81], ["O", 0.5004, 0.849, 0.7933], ["Hf", 0.8667, 0.0102, 0.7722], ["O", 0.9323, 0.8173, 0.847], ["O", 0.526, 0.9737, 0.911], ["Y", 0.9764, 0.4161, 0.8783], ["Hf", 0.3017, 0.5124, 0.9369], ["O", 0.7283, 0.7535, 0.8013], ["O", 0.6722, 0.4818, 0.7913], ["O", 0.2453, 0.9172, 0.9106], ["O", 0.1742, 0.1936, 0.668], ["O", 0.7703, 0.0016, 0.917], ["Hf", 0.7193, 0.6365, 0.7625], ["O", 0.4869, 0.482, 0.6218], ["Hf", 0.6291, 0.8383, 0.825], ["O", 0.3589, 0.1703, 0.6244], ["O", 0.7606, 0.9601, 0.6669], ["Hf", 0.4729, 0.0918, 0.6546], ["O", 0.1475, 0.083, 0.863], ["O", 0.006, 0.6104, 0.9053], ["O", 0.1114, 0.7907, 0.7263], ["O", 0.1478, 0.6647, 0.6712], ["O", 0.1996, 0.4192, 0.7285], ["Hf", 0.9821, 0.7111, 0.6519], ["O", 0.4845, 0.2949, 0.6793], ["O", 0.3165, 0.1475, 0.9654], ["O", 0.4141, 0.9664, 0.7331], ["O", 0.3273, 0.6776, 0.9656], ["Y", 0.3687, 0.9211, 0.8207], ["O", 0.6548, 0.7206, 0.907], ["Hf", 0.8527, 0.51, 0.9355], ["O", 0.845, 0.5051, 0.6688], ["Y", 0.4804, 0.3217, 0.9361], ["O", 0.2357, 0.8811, 0.8585], ["O", 0.9944, 0.0081, 0.6222], ["O", 0.5138, 0.9002, 0.8515], ["O", 0.471, 0.4981, 0.9638], ["Hf", 0.4993, 0.8506, 0.7505], ["O", 0.8408, 0.6642, 0.6213], ["O", 0.8525, 0.1794, 0.6225], ["Hf", 0.206, 0.2858, 0.8824], ["Hf", 0.5742, 0.5362, 0.8809], ["Hf", 0.4221, 0.5522, 0.7153], ["O", 0.9906, 0.5076, 0.9648], ["O", 0.9877, 0.9849, 0.9643], ["Y", 0.486, 0.3464, 0.8183], ["O", 0.185, 0.8476, 0.9642], ["O", 0.1733, 0.3539, 0.9644], ["O", 0.3396, 0.6674, 0.6228], ["O", 0.6844, 0.4946, 0.9125], ["O", 0.6701, 0.2062, 0.6739], ["O", 0.3992, 0.4439, 0.9092], ["O", 0.5103, 0.0002, 0.621], ["O", 0.6715, 0.3302, 0.9626], ["O", 0.6723, 0.5042, 0.8474], ["O", 0.6685, 0.3162, 0.6207], ["Hf", 0.9658, 0.0355, 0.839], ["O", 0.9759, 0.8627, 0.9124], ["Hf", 0.0467, 0.777, 0.8776], ["O", 0.2194, 0.0908, 0.748], ["O", 0.583, 0.2535, 0.7328], ["Hf", 0.3464, 0.0947, 0.8756], ["Hf", 0.0909, 0.8702, 0.7625], ["O", 0.391, 0.3439, 0.8614], ["Hf", 0.8128, 0.8715, 0.7026], ["O", 0.5062, 0.004, 0.9643], ["Hf", 0.389, 0.157, 0.7191], ["Hf", 0.7186, 0.3969, 0.7056], ["Hf", 0.2218, 0.2759, 0.7583], ["Hf", 0.3558, 0.8457, 0.9357], ["O", 0.7191, 0.5671, 0.723], ["O", 0.4554, 0.8986, 0.6717], ["O", 0.9254, 0.692, 0.7818], ["Hf", 0.5625, 0.807, 0.6555], ["O", 0.7741, 0.9377, 0.86], ["O", 0.5408, 0.6752, 0.8566], ["O", 0.0074, 0.4982, 0.6221], ["O", 0.1457, 0.4154, 0.9046], ["O", 0.3592, 0.7038, 0.7207], ["O", 0.6539, 0.8138, 0.6194], ["Hf", 0.8419, 0.6357, 0.8221], ["Hf", 0.3603, 0.3324, 0.6513], ["O", 0.3182, 0.3476, 0.7935], ["O", 0.8219, 0.3208, 0.9133], ["Hf", 0.5909, 0.8546, 0.8874], ["O", 0.031, 0.2464, 0.857], ["O", 0.3783, 0.7026, 0.912], ["Hf", 0.2738, 0.8196, 0.7019], ["O", 0.1469, 0.8244, 0.6233], ["O", 0.1746, 0.3472, 0.623], ["O", 0.8292, 0.6665, 0.9625], ["O", 0.3101, 0.0157, 0.6847], ["O", 0.9999, 0.2052, 0.7565], ["Hf", 0.9749, 0.1197, 0.6539], ["O", 0.3916, 0.3542, 0.7298], ["Hf", 0.7997, 0.8455, 0.9356], ["O", 0.7046, 0.9642, 0.7419], ["O", 0.8228, 0.1617, 0.9661], ["O", 0.0293, 0.0161, 0.7967], ["Hf", 0.8231, 0.3329, 0.6465]]}, "definitions": "The barrier for holes is the channel's valence edge less the insulator's, and that for electrons is the insulator's conduction edge less the channel's. By our own rule, the glass's valence edge passes over one filled level for every 20 anions, which in oxides usually puts it 0.2 to 0.7 eV under the highest, and with nitrogen can put it further. Its conduction edge passes over up to as many empty levels that are spread over fewer than ten atoms.", "run_times": ["r²SCAN and HSE06 on the channel's crystal (8 atoms): 8 s on 16 vCPUs (Intel Xeon).", "melt, quench and vibrations of the glass with PET-MAD, 6 runs (106 atoms): 2,317 to 2,906 s each on 4 vCPUs (AMD EPYC).", "r²SCAN relaxation of the glass in the DFT code, 6 runs (106 atoms): 122 to 735 s each on 16 vCPUs (AMD EPYC, Intel Xeon).", "levels of the glass in the DFT code, once with HSE06 and twice with dielectric-dependent PBE0, 6 runs (106 atoms): 489 to 1,132 s each on 16 vCPUs (AMD EPYC, Intel Xeon).", "melt and quench of the insulator on the channel with PET-MAD, 10 runs (286 atoms): 1,287 to 5,938 s each on 16 vCPUs (AMD EPYC).", "r²SCAN relaxation of the stack in the DFT code, 10 runs (382 atoms): 294 to 981 s each on 16 vCPUs (AMD EPYC, Intel Xeon)."]}